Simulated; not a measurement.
{"formula": "NaBa4Ru3O12", "space_group": "P6_3mc", "property": "band gap", "method": {"name": "HSE06, without phonons or spin–orbit coupling", "program": "dft", "known_error": "In our one test on a magnet of a 4d or 5d metal HSE06's gap was about 2 eV wider than the measured one, and in 44 magnetic insulators of 3d metals it missed by 0.7 eV on average."}, "notes": ["The remaining notes are on the crystal's structure and ground state.", "r²SCAN can choose the wrong magnetic order, or give one to a crystal that really has none."], "caution": "The crystal's structure or ground state is in some doubt; see the notes after the results.", "structure": {"cell": {"a": 5.802, "c": 19.269}, "sites": [["Na", "2b", "1/3", "2/3", -0.0012], ["Ba", "2a", 0, 0, 0.0562], ["Ba", "2b", "1/3", "2/3", 0.1851], ["Ba", "2b", "1/3", "2/3", 0.4371], ["Ba", "2b", "1/3", "2/3", 0.8118], ["Ru", "2a", 0, 0, 0.2372], ["Ru", "2a", 0, 0, 0.3766], ["Ru", "2b", "1/3", "2/3", 0.6211], ["O", "6c", 0.1501, 0.8499, 0.3031], ["O", "6c", 0.1568, 0.8432, 0.9279], ["O", "6c", 0.1646, 0.8354, 0.6834], ["O", "6c", 0.4868, 0.5132, 0.5675]], "relaxed_in": "r²SCAN", "starting_structure": "a measured one from the Crystallography Open Database"}, "values": {"band_gap_eV": 2.3, "gap_type": "direct", "valence_top_at": "M", "conduction_bottom_at": "M", "least_direct_gap_eV": 2.3}, "ground_state": {"method": "r²SCAN", "program": "dft", "energy_above_hull_meV_per_atom": 0, "band_gap_eV": 1.11, "magnetic_order": "antiferromagnetic"}, "notes_on_the_results": {"notes": ["The remaining notes are on the crystal's structure and ground state.", "The ground state leaves out spin–orbit coupling, which is strong on Ru, and can change or remove the moments, and with them the order and any gap."]}, "run_times": {"this_property": ["HSE06 single point with band energies (40 atoms, 32 k-points, bands at 2 k-points, spin-polarised): 2.9 min on 32 vCPUs (AMD EPYC)."]}}